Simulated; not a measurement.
{"material": "amorphous SiO₂/largely crystalline HfO₂ with an oxide layer of Y, at 10.9×10¹⁴ cations/cm²", "family": "thinner and thicker dipole layers between amorphous silica and largely crystalline hafnia", "design": {"dopant": "Y", "codopant": null, "share": 50, "cations": 12}, "added_cations_1e14_per_cm2": {"Y": 10.88}, "method": "Learned potentials made this structure. NEP89 quenched the two films, and PET-MAD relaxed them, and then, with every mass set to 25 u, melted the middle of the stack at 5000 K, held it at 3200 K for 4.5 ps, cooled it to 1400 K in 9 ps and then to 100 K, and relaxed it. r²SCAN at 500 eV (PAW, Γ point, dipole correction) then relaxed it for up to 12 steps, towards 0.12 eV/Å. Atoms tagged 0 stayed where the potentials put them, and those tagged 2 moved as one body. The undoped stacks' and crystalline oxides' values were calculated beforehand in the DFT code, with the same PAW files. A threshold shift is the vacuum step of a blank, which is the same stack with a layer of HfO₂, less this stack's. The blank's layer has as many cations as this one. What HSE06 adds to the blank is taken from a blank with eight. No cell was tested for whether bonds still join the silica to the hafnia.", "check_against_measurements": "At this dose the method failed its check. With La, Al and Y, mean shifts from the blank were 0.37 V off, where predicting no shift gives 0.29, though the three came out in the measured order. From the stack with no layer, which wasn't the check's zero, they were 0.20 V off. The measured values were interpolated or scaled from other doses, and the other elements and quantities are unchecked at this one. Measured with Y alone, in other stacks: −0.14 V for 0.1 nm of its oxide, and −0.22 V for 0.7 nm (Zheng et al., IEEE Transactions on Electron Devices, 2022).", "limits": "There is no silicon channel, gate metal or fixed charge, and the layer was put at the interface by hand. The potentials have no explicit long-range electrostatics. PET-MAD's energies favour large dipoles more than r²SCAN's do, so it probably exaggerates differences between layers. The slab's free faces can set its gap. The melt's height is fixed by an assumed volume for each oxide, which the added thickness mostly repeats.", "note": "This is one small glass. Its step scatters from glass to glass by 0.6 to 1.2 V, depending on the layer, so only the mean of many is a prediction. A state's shares are as the DFT code divides it among the atoms, and another division would give other shares.", "zero_of_the_shifts": "The blank only adds HfO₂ to HfO₂, which should shift nothing, yet its vacuum step lies 0.41 ± 0.05 V from that of the stack with no layer, for an unknown cause. So the zero of these shifts is unsure by about that much, and those from the blank were mostly more negative than the measured ones.", "threshold_shift_of_all_cells_V": {"mean": -0.667, "standard_error": 0.079, "cells": 128, "mean_from_the_stack_with_no_layer": -0.257}, "r2SCAN": {"vacuum_step_hafnia_less_silica_eV": -0.883, "slab_gap_eV": 4.144, "highest_filled_state_shares": {"Si": 0.0, "O": 0.96, "Hf": 0.03, "Y": 0.01}, "lowest_empty_state_shares": {"Si": 0.0, "O": 0.39, "Hf": 0.6, "Y": 0.01}, "threshold_shift_V": -0.163, "largest_force_left_eV_per_angstrom": 0.173, "dopants": {"Y": {"effective_coordination_number": 5.36, "oxygen_bond_angstrom": 2.257, "share_of_its_oxygens_on_Si": 0.49, "share_of_its_oxygens_on_Hf": 0.49}}, "Si_O_Si_bridges": 40, "oxygens_on_one_Si": 16, "O_O_bonds": 0}, "structure_from_the_learned_potentials": {"cell_angstrom": [10.5, 10.5, 31.0], "elements": "Si O O Si Si Si Si O O Si Si O Si O O O O O O Si O O Si O O O O Si O Si O Si O O O O O O Si O O O Si O Si O Si Si O Si O Si Si O O Si O O O O O O O Si O Si O O O O O O O O O Hf Hf Hf O O O Hf O Hf O Hf O Hf Hf Hf O O O Hf O O Hf Hf O O Hf Hf O O O Hf O O Hf O O Hf O O O O O Hf Hf O O Hf O O Hf O O Hf Hf O O O O O O O O O O O Hf O O O O O O Y Y Y Y Y O Y O O O Y Y O O O Y Y Y O O O O O O Y O O", "tags": "000110000011010101110110011001011111011101001111100011011110010010101010121212222212222122112112112121211122111211212122112212222111211211211122111111111111111111111111111111", "positions_angstrom": [[0.76, 0.581, 6.163], [4.452, 4.374, 8.329], [8.65, 3.185, 7.052], [4.146, 5.259, 11.392], [9.697, 5.148, 10.63], [4.683, 7.5, 6.863], [5.706, 1.906, 6.256], [0.191, 9.733, 6.87], [2.17, 0.05, 5.511], [8.631, 1.666, 6.463], [7.006, 6.116, 10.945], [7.155, 6.894, 9.537], [9.533, 9.768, 8.013], [7.322, 6.198, 14.846], [4.379, 6.017, 6.25], [1.516, 6.746, 12.21], [1.183, 1.844, 7.089], [1.477, 0.645, 10.966], [0.191, 4.56, 11.749], [9.439, 1.343, 13.75], [5.341, 3.475, 5.991], [5.395, 10.296, 9.915], [7.443, 6.265, 16.51], [3.704, 10.429, 7.766], [3.813, 7.754, 8.219], [1.83, 0.276, 16.438], [10.172, 6.69, 10.312], [9.352, 4.511, 7.656], [2.787, 3.875, 6.352], [0.624, 5.525, 13.012], [4.206, 8.718, 5.872], [6.992, 7.37, 13.773], [9.992, 10.039, 9.582], [5.499, 7.981, 13.997], [6.02, 5.606, 16.977], [5.415, 2.859, 14.436], [7.197, 1.58, 5.713], [7.044, 7.233, 12.136], [3.565, 3.45, 9.368], [5.702, 5.218, 10.947], [8.646, 0.603, 7.706], [3.631, 3.734, 10.989], [1.56, 3.396, 7.3], [2.054, 3.38, 8.845], [3.443, 7.58, 9.801], [5.957, 0.385, 14.48], [0.8, 7.615, 11.002], [1.529, 3.048, 14.434], [1.898, 8.134, 9.951], [7.62, 7.162, 8.011], [9.89, 1.242, 5.47], [4.726, 0.668, 8.796], [6.316, 1.768, 13.665], [2.495, 2.091, 13.546], [8.622, 8.436, 8.008], [0.076, 10.44, 11.077], [8.224, 5.132, 11.256], [3.882, 1.853, 9.556], [8.771, 5.476, 17.037], [9.582, 4.357, 9.252], [0.354, 4.46, 7.021], [0.165, 8.904, 11.797], [4.675, 0.869, 5.536], [4.265, 4.461, 6.705], [9.64, 0.691, 12.223], [3.661, 10.243, 6.141], [3.332, 5.996, 10.162], [8.454, 5.859, 7.427], [6.926, 10.296, 17.734], [5.608, 1.663, 7.873], [9.632, 0.188, 14.889], [6.298, 7.531, 7.124], [0.84, 7.207, 20.413], [6.42, 1.629, 25.528], [7.497, 8.268, 21.201], [4.982, 1.628, 24.002], [4.233, 10.318, 21.147], [10.238, 5.124, 23.998], [6.094, 10.377, 23.715], [8.865, 5.122, 25.466], [3.568, 6.884, 23.522], [10.232, 1.628, 23.999], [7.498, 5.634, 21.225], [4.98, 8.63, 24.007], [3.566, 10.381, 23.519], [7.568, 10.377, 25.1], [8.827, 3.368, 23.514], [9.119, 6.91, 21.27], [7.57, 6.876, 25.1], [7.571, 3.373, 25.098], [0.223, 4.621, 19.101], [2.446, 9.226, 21.178], [3.609, 8.633, 25.48], [2.175, 8.746, 16.549], [4.415, 1.638, 21.963], [8.82, 6.878, 23.515], [0.688, 9.25, 20.302], [8.545, 0.271, 21.499], [1.168, 8.628, 25.527], [10.115, 5.196, 21.91], [2.318, 6.878, 25.104], [0.312, 3.63, 20.816], [6.103, 3.376, 23.706], [10.137, 1.498, 21.765], [6.943, 2.671, 17.708], [3.747, 3.407, 21.254], [0.854, 3.376, 23.707], [6.426, 5.124, 25.527], [5.756, 1.259, 18.676], [2.228, 2.922, 15.879], [9.045, 7.462, 19.306], [2.319, 3.376, 25.101], [2.1, 2.702, 20.29], [3.78, 4.081, 18.057], [0.847, 6.878, 23.714], [3.857, 0.722, 19.399], [0.845, 10.379, 23.713], [5.857, 6.911, 21.164], [2.315, 10.379, 25.104], [8.861, 8.628, 25.47], [4.918, 8.536, 21.945], [2.44, 6.796, 21.605], [3.61, 1.628, 25.476], [3.576, 3.374, 23.518], [7.088, 3.54, 21.406], [6.095, 6.879, 23.716], [1.174, 5.125, 25.527], [10.232, 8.629, 24.0], [4.986, 5.125, 24.003], [2.329, 6.944, 17.481], [5.954, 7.398, 19.232], [9.952, 8.772, 21.907], [8.817, 10.379, 23.513], [5.116, 4.956, 21.904], [7.283, 1.652, 21.933], [6.421, 8.627, 25.53], [10.46, 8.312, 16.434], [9.187, 10.157, 19.63], [1.168, 1.631, 25.528], [5.603, 3.039, 20.143], [7.427, 8.78, 19.084], [3.86, 6.608, 20.344], [3.614, 5.127, 25.472], [8.86, 1.623, 25.472], [4.103, 9.2, 16.172], [8.726, 3.318, 20.264], [1.534, 4.619, 13.974], [2.39, 2.217, 17.989], [10.135, 8.461, 14.279], [10.181, 0.064, 17.135], [4.191, 6.161, 18.225], [3.313, 1.378, 11.734], [4.527, 1.549, 17.035], [6.263, 9.309, 15.843], [3.97, 5.746, 12.866], [7.466, 7.815, 17.031], [3.809, 10.09, 12.939], [3.421, 7.83, 13.236], [3.615, 0.808, 15.102], [1.865, 8.395, 14.605], [7.939, 1.989, 13.757], [7.898, 8.652, 14.133], [5.75, 9.698, 11.982], [8.975, 3.481, 18.092], [5.327, 3.55, 16.472], [5.767, 1.439, 12.171], [9.985, 6.362, 13.719], [6.205, 10.328, 20.18], [0.042, 2.011, 17.916], [4.311, 8.152, 11.043], [2.2, 4.854, 21.606], [0.13, 6.645, 18.024], [1.131, 9.296, 18.433], [10.488, 2.526, 14.18]]}, "structure_after_r2SCAN": {"cell_angstrom": [10.5, 10.5, 31.0], "elements": "Si O O Si Si Si Si O O Si Si O Si O O O O O O Si O O Si O O O O Si O Si O Si O O O O O O Si O O O Si O Si O Si Si O Si O Si Si O O Si O O O O O O O Si O Si O O O O O O O O O Hf Hf Hf O O O Hf O Hf O Hf O Hf Hf Hf O O O Hf O O Hf Hf O O Hf Hf O O O Hf O O Hf O O Hf O O O O O Hf Hf O O Hf O O Hf O O Hf Hf O O O O O O O O O O O Hf O O O O O O Y Y Y Y Y O Y O O O Y Y O O O Y Y Y O O O O O O Y O O", "tags": "000110000011010101110110011001011111011101001111100011011110010010101010121212222212222122112112112121211122111211212122112212222111211211211122111111111111111111111111111111", "positions_angstrom": [[0.76, 0.581, 6.163], [4.452, 4.374, 8.329], [8.65, 3.185, 7.052], [4.037, 5.298, 11.382], [9.599, 5.145, 10.63], [4.683, 7.5, 6.863], [5.706, 1.906, 6.256], [0.191, 9.733, 6.87], [2.17, 0.05, 5.511], [8.631, 1.666, 6.463], [6.929, 6.098, 10.906], [7.111, 6.86, 9.503], [9.533, 9.768, 8.013], [7.012, 6.141, 14.695], [4.379, 6.017, 6.25], [1.396, 6.766, 12.163], [1.183, 1.844, 7.089], [1.468, 0.659, 10.902], [0.096, 4.571, 11.751], [9.353, 1.406, 13.675], [5.341, 3.475, 5.991], [5.411, 10.258, 9.863], [7.094, 6.209, 16.356], [3.704, 10.429, 7.766], [3.813, 7.754, 8.219], [1.61, 0.343, 16.191], [10.014, 6.71, 10.33], [9.352, 4.511, 7.656], [2.787, 3.875, 6.352], [0.487, 5.583, 12.986], [4.206, 8.718, 5.872], [6.832, 7.366, 13.667], [9.965, 10.05, 9.571], [5.36, 8.05, 13.817], [5.657, 5.568, 16.832], [5.417, 2.999, 14.255], [7.197, 1.58, 5.713], [6.98, 7.252, 12.048], [3.564, 3.454, 9.361], [5.594, 5.257, 10.946], [8.646, 0.603, 7.706], [3.573, 3.758, 10.977], [1.56, 3.396, 7.3], [2.054, 3.38, 8.845], [3.331, 7.589, 9.763], [5.854, 0.46, 14.341], [0.685, 7.627, 10.952], [1.429, 3.141, 14.439], [1.76, 8.087, 9.847], [7.62, 7.162, 8.011], [9.89, 1.242, 5.47], [4.726, 0.668, 8.796], [6.24, 1.834, 13.523], [2.402, 2.203, 13.535], [8.622, 8.436, 8.008], [0.062, 10.475, 11.041], [8.111, 5.071, 11.215], [3.891, 1.859, 9.558], [8.438, 5.45, 16.858], [9.582, 4.357, 9.252], [0.354, 4.46, 7.021], [0.121, 8.941, 11.759], [4.675, 0.869, 5.536], [4.265, 4.461, 6.705], [9.64, 0.754, 12.166], [3.661, 10.243, 6.141], [3.234, 6.007, 10.133], [8.454, 5.859, 7.427], [6.824, 10.316, 17.481], [5.608, 1.663, 7.873], [9.422, 0.22, 14.782], [6.298, 7.531, 7.124], [0.533, 7.344, 20.077], [6.06, 1.642, 25.23], [7.22, 8.296, 20.95], [4.622, 1.64, 23.704], [3.939, 10.377, 20.931], [9.878, 5.136, 23.7], [5.735, 10.389, 23.417], [8.505, 5.134, 25.168], [3.209, 6.896, 23.224], [9.872, 1.64, 23.701], [7.199, 5.651, 21.016], [4.62, 8.642, 23.71], [3.207, 10.394, 23.221], [7.208, 10.389, 24.802], [8.467, 3.38, 23.216], [8.817, 6.903, 20.99], [7.21, 6.888, 24.802], [7.211, 3.385, 24.8], [-0.056, 4.574, 18.855], [2.167, 9.381, 20.952], [3.249, 8.646, 25.182], [1.905, 8.826, 16.5], [4.149, 1.721, 21.628], [8.46, 6.89, 23.217], [0.405, 9.465, 20.169], [8.063, 0.175, 21.215], [0.808, 8.641, 25.229], [9.908, 5.242, 21.613], [1.958, 6.89, 24.806], [0.021, 3.534, 20.572], [5.744, 3.388, 23.408], [9.808, 1.372, 21.43], [6.668, 2.694, 17.347], [3.488, 3.414, 20.576], [0.494, 3.388, 23.409], [6.066, 5.136, 25.23], [5.595, 1.285, 18.431], [2.157, 3.113, 15.886], [8.661, 7.323, 19.027], [1.96, 3.388, 24.803], [1.701, 2.486, 20.049], [3.489, 4.005, 18.527], [0.487, 6.89, 23.416], [3.69, 0.743, 19.139], [0.485, 10.391, 23.415], [5.533, 6.916, 20.978], [1.956, 10.391, 24.806], [8.501, 8.64, 25.172], [4.686, 8.619, 21.667], [1.953, 6.668, 21.35], [3.251, 1.641, 25.178], [3.216, 3.387, 23.22], [6.814, 3.531, 21.214], [5.736, 6.891, 23.418], [0.814, 5.138, 25.229], [9.872, 8.641, 23.702], [4.627, 5.138, 23.705], [2.063, 6.998, 17.401], [5.612, 7.395, 19.04], [9.644, 8.76, 21.64], [8.457, 10.391, 23.215], [4.814, 4.91, 21.543], [7.001, 1.659, 21.784], [6.061, 8.639, 25.232], [10.249, 8.365, 16.365], [8.879, 10.071, 19.344], [0.808, 1.644, 25.23], [5.546, 2.927, 19.817], [7.15, 8.724, 18.842], [3.493, 6.736, 20.224], [3.254, 5.139, 25.174], [8.501, 1.635, 25.175], [3.874, 9.181, 16.009], [8.449, 3.313, 20.047], [1.378, 4.72, 14.002], [2.036, 1.985, 17.833], [9.97, 8.532, 14.179], [9.732, 0.026, 17.07], [3.878, 6.158, 18.172], [3.234, 1.476, 11.722], [4.29, 1.568, 16.824], [6.059, 9.338, 15.672], [3.818, 5.795, 12.844], [7.116, 7.765, 16.845], [3.652, 10.142, 12.884], [3.248, 7.886, 13.215], [3.406, 0.711, 14.965], [1.656, 8.444, 14.536], [7.864, 2.054, 13.57], [7.742, 8.619, 14.098], [5.618, 9.718, 11.938], [8.671, 3.467, 17.875], [4.966, 3.542, 16.232], [5.645, 1.471, 12.051], [9.814, 6.425, 13.627], [6.098, 10.385, 19.942], [-0.278, 1.962, 17.724], [4.133, 8.206, 11.017], [1.913, 4.755, 21.148], [-0.148, 6.567, 17.856], [0.947, 9.642, 18.307], [10.404, 2.564, 14.174]]}, "run_times": ["melt and quench of 2 cells with the learned potential PET-MAD, 64 runs (174 atoms): 2,222 to 5,512 s each on 4 vCPUs (AMD EPYC, Intel Xeon).", "r²SCAN relaxation, 128 runs (174 atoms): 111 to 937 s each on 16 vCPUs (AMD EPYC, Intel Xeon).", "HSE06 single point, 4 runs (174 atoms): 446 to 554 s each on 16 vCPUs (AMD EPYC)."]}